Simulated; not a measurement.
{"formula": "Pb2(SO4)F2", "space_group": "C2/c", "property": "point defect", "of": {"defect": "O vacancy", "site": ["O", "8f", -0.0054, 0.2562, 0.6077]}, "method": {"name": "r²SCAN supercell at one k-point, searched from several starting structures in PBEsol, corrected for its size, and set against HSE06's band edges", "program": "VASP 6.6.1, with our DFT code for the band edges and the permittivity, and pydefect 0.10.1 for the correction", "known_error": "Seven anion vacancies' levels were 0.6 eV from measured ones on average; formation energies were 0.5 eV off for Schottky and Frenkel pairs, nearly all in halides, and a like calculation of neutral oxygen vacancies was 0.8 eV off."}, "notes": ["Only the nearest neighbours are listed, so longer bonds may be left out. In such a compound of Pb, HSE06's gap may be too wide as well as too narrow, and the levels' depths err with it. The edges' error also passes into the formation energies of charged states, and of those with a shallow or localised carrier.", "The remaining notes are on the crystal's structure and ground state.", "The gap in r²SCAN is typically 20 to 30% too narrow, by our tests.", "With spin–orbit coupling a gap in r²SCAN is usually too narrow, so it needn't be nearer the real one than the gap without."], "caution": "Some of these results are doubtful; see the notes after them.", "structure": {"cell": {"a": 14.317, "b": 4.434, "c": 8.643, "beta": 107.91}, "sites": [["Pb", "8f", 0.155, -0.0118, 0.0765], ["S", "4e", 0, 0.5463, 0.25], ["O", "8f", -0.0054, 0.2562, 0.6077], ["O", "8f", 0.0899, 0.3609, 0.2874], ["F", "8f", 0.2471, 0.4677, 0.1209]], "relaxed_in": "r²SCAN", "starting_structure": "a measured one from the Crystallography Open Database"}, "values": {"host_band_gap_eV": 5.05, "stable_charges": [2, 0], "further_charges_may_be_stable": true, "transition_levels": [{"charges": "+2/0", "above_valence_band_eV": 1.47, "below_conduction_band_eV": 3.58}], "formation_energy_with_fermi_level_at_valence_band_top_eV": {"+2": -2.2, "+1": -0.44, "0": 0.74}, "formation_energy_with_fermi_level_in_mid_gap_eV": 0.74, "growth_for_these_energies": {"favours_the_defect": "most", "chemical_potentials_from_elements_at_0_K_eV": {"O": -2.06}, "in_equilibrium_with": ["solid PbF₂ from the Materials Project", "solid PbS from the Materials Project"]}, "opposite_growth": {"chemical_potentials_from_elements_at_0_K_eV": {"O": -1.1}, "in_equilibrium_with": ["O₂ gas at 1000 K and 1 bar"], "adds_to_formation_energy_eV": 0.96}, "capture_of_a_carrier": {"charge_before": 2, "captures": "electron", "zero_phonon_line_eV": 3.29, "relaxation_energy_eV": 3.09, "mean_phonon_energy_meV": 13, "huang_rhys_factor": 241.5, "classical_barrier_to_nonradiative_capture_eV": 0.0, "emission_peak_if_radiative_eV": null, "emission_width_at_300_K_eV": null}}, "ground_state": {"method": "r²SCAN", "program": "our DFT code", "energy_above_hull_meV_per_atom": 0, "magnetic_order": "none"}, "notes_on_the_results": {"notes": ["Charges from +2 to 0 were calculated, in a supercell of 54 atoms whose images lie 9.6 Å apart. There, at one mean-value k-point, away from Γ, VASP relaxed seven defect structures with PBEsol, and then, with r²SCAN, the best at each charge that the defect held. A relaxation stops, often at its first step in the second functional, once it is predicted to gain under 4 meV more in the first or 8 meV in the second, and that gain is counted. One that runs out of steps may have up to 50 meV left. The size correction (after Kumagai and Oba) uses a static permittivity of 20 to 40 by axis. Of two sites it is on the one that is lowest at a charge of +2, by 1.61 eV in PBEsol. Its other charges were started only there, and on another site its levels may differ.", "Aligned by the mean electrostatic potential, HSE06's valence-band top lies 0.54 eV below r²SCAN's, and its conduction-band bottom 0.25 eV above r²SCAN's, whose gap is 4.26 eV with the supercell's settings. These values leave out spin–orbit coupling, which narrows the ground state's gap by 0.52 eV. Unless it is said below, a deep level stays put while those edges move, so its depth changes by that edge's shift.", "The level (+2/0) takes more than one electron at once (negative U), and there the charge +1 lies 0.29 eV higher.", "At a charge of +2, one S atom nearby moves 1.0 Å away from the site, and then has 4 O at 1.43 to 1.69 Å. At a charge of 0, its nearest S (at first 1.49 Å away) moves about 0.1 Å inwards.", "At a charge of +2 the defect can capture an electron from the conduction-band bottom, which frees 3.29 eV. The atoms then move, by 10.2 amu^½ Å in mass-weighted distance, and give 3.09 eV to phonons, so the emission peaks at 0.20 eV. Of that relaxation, 0.40 eV is the correction for the cell's size, mostly for the ions' polarisation beyond it. The motion and its forces are only those within the cell. By the forces that set off that motion, the phonons' mean energy is 13 meV, and so the Huang–Rhys factor is 241. That makes the band 0.47 eV wide at half its height in the cold, and 0.95 eV at 300 K. The two states' parabolas cross 0.00 eV up, which is the classical barrier to capture without light. Any error in HSE06's gap passes into these energies. This capture is at the level (+2/+1), 1.76 eV above the valence-band top and 3.29 eV below the conduction-band bottom. That isn't among the levels above, since the state at a charge of +1 misses being stable by 0.29 eV where it comes nearest. In that state, with one unpaired electron and 92% of the atoms' spin on one S and three O, its nearest S (at first 1.49 Å away) moves about 0.05 Å outwards. Stiff modes rule the phonons' mean energy, so the Huang–Rhys factor is a lower bound. By these energies so much of what the capture frees goes to phonons that it would hardly give light, so its peak and width are only for information. The electron is taken from its band's edge, though by this method it first traps itself in this crystal, by 0.77 eV, which would lower the zero-phonon line by as much. In our tests in GaN, this method's emission peaks were 0.15 to 0.9 eV too low.", "No run was made at a negative charge, since the search stops where PBEsol shows no level of the defect's own for more electrons, so such a state isn't ruled out.", "With the Fermi level at the conduction-band bottom, F on O's site and a distant vacancy of F together cost 3.6 eV less, so there this vacancy may turn into such a pair.", "F₂ and O₂ are taken as no richer than at 1000 K and 1 bar, and all else is at 0 K. With the Fermi level less than 1.10 eV above the valence-band top its energy is below zero, so it would form until it had pushed the Fermi level back."]}, "run_times": {"this_property": ["Our DFT code, r²SCAN single point (18 atoms, 36 k-points): 10 s on 4 vCPUs (AMD EPYC).", "Our DFT code, r²SCAN single point (18 atoms, 144 k-points): 8 s on 16 vCPUs (AMD EPYC).", "Our DFT code, HSE06 single point with band energies (18 atoms, 30 k-points, bands at 3 k-points): 94 s on 16 vCPUs (AMD EPYC).", "Our DFT code, r²SCAN single point with band energies (18 atoms, 80 k-points, bands at 4 k-points): 16 s on 4 vCPUs (AMD EPYC).", "Our DFT code, r²SCAN DFPT Γ-point phonons, permittivity and Born charges with their ground state (18 atoms, 36 k-points, further k-points of its own for the field's response): 27 s on 16 vCPUs (AMD EPYC).", "pydefect, finite-size charge corrections, 9 runs: 2 to 3 s each on 4 vCPUs, summing to 21 s.", "Its runs, timed or not, include those on the perfect crystal, and any on an element, but not those behind its hull of competing phases."]}}